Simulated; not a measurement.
{"fragment": "NO", "formula": "NO", "covered_by": "(EtCp)*, 4 in the cell, or 2.3 a nm²", "abbreviations": {"EtCp": "ethylcyclopentadienyl, C7H9"}, "face": "Mo(110)", "about": "Part of a network of reactions for the thermal atomic layer deposition of Mo on itself. The slab was cut from the crystal at rev-vdW-DF2's lattice (a = 3.149 Å), and is 6.7 Å thick, with its lowest 50% of atoms held. In rev-vdW-DF2's tests of this slab with Cl, CO and an adatom, a finer k-mesh than the energies' moved an energy of adsorption by up to 0.03 eV (1.5%), a wider cell (where the site was the same) by 0.02 eV (0.8%), and more held layers by 0.02 eV (0.9%), where the percentages are of those energies' mean size. ", "method": "Plane-wave PAW DFT in our DFT code. rev-vdW-DF2 made the structures and vibrations, from starts that learned potentials proposed, and r²SCAN+rVV10, optB88-vdW and RPBE are single points on those structures. optB88-vdW is close kin to rev-vdW-DF2, so their agreement shows little. RPBE has no dispersion, so it binds large fragments too weakly, to the slab and to each other. A star marks what is adsorbed. Energies are electronic, with no zero-point energy unless they say so. PET-MAD ran with D3 dispersion. The slab is Mo100, with its lowest 50 atoms held, in a cell of 1.75 nm² by 25 Å, with a dipole correction. Its k-mesh is 2×2 shifted for structures and 3×3 for energies, which are extrapolated from a Gaussian smearing of 0.2 eV. Each energy had a search for lower electronic states. rev-vdW-DF2's also tested for a magnet, and the other methods have spin only where it found one. In a bond or a structure the slab's atoms are marked (s) and the layer's (l), and z is from the slab's highest atom under the layer alone. Atoms count as bonded within 1.22 times the sum of their covalent radii plus 0.1 Å, and hollows of different stacking aren't told apart. Wavenumbers are with the slab held still, so by the reduced mass the stretch of a bond to one of its atoms is too low, by up to about half where that atom is much the lighter. The layer is held still too, so the stretch of a heavy atom's bond to one of its light atoms can be several times too low. The layer's copies are spectators, and whatever the equation names is added to them. Every structure has that same count, which stay whole on the slab but are arranged anew, and its energy is taken against the layer alone, as its own search arranged it, which needn't be the lowest way. What is added can squeeze the spectators into the rest of a small cell, which can cost more than on a wide face at this coverage. Only a metal atom that is added, bare or in a complex, may bond to spectators, and not if one of its ligands is their like. Any other bond to one counts as another species, and so as another step. Whether such a layer would form, or last at a process's temperature, isn't tested here.", "the_layer_alone_in_rev-vdW-DF2": {"copies_by_their_bonds": {"C to 1 Mo; C to 2 Mo (×4)": 3, "C to 1 Mo (×2); C to 2 Mo; C to 3 Mo (×2)": 1}}, "known_errors": ["Against 9 binding energies of H, O and small molecules on Ru, Rh and Ir, derived from measurements, the mean absolute error was 0.33 eV (29% of the mean size) in rev-vdW-DF2, 0.49 (43%) in r²SCAN+rVV10, 0.33 (29%) in optB88-vdW and 0.29 (25%) in RPBE. In rev-vdW-DF2, all of them were too strong. RPBE's error is mostly that of NH₃ and two alkanes, which it binds too weakly or not at all. In rev-vdW-DF2, 7 differences between them of over 0.2 eV (0.61 on average) were 25% off, and 100% had the right sign. So rev-vdW-DF2 missed our pass mark (0.2 eV and 25%, with differences under 50% off and 85% right in sign). Trends between faces are barely tested. No measured case had a halogen, a precursor or a large ligand, or was on Mo or a compound.", "That check is of clean faces. Among spectators only two values were checked, water's binding among O on Ru and CO's barrier to burning among O on Rh (with 0.44 of a layer, against the measured 0.5), and the mean absolute error was 0.18 eV (20% of the mean size) in rev-vdW-DF2, 0.33 (37%) in r²SCAN+rVV10, 0.18 (21%) in optB88-vdW and 0.27 (30%) in RPBE. These are too few for a pass.", "A lower arrangement may exist. A fragment that is no step's reactant has seldom had such a start.", "Of 161 random states and tops on covered faces, a search twice as long from another seed found one lower by over 0.1 eV for 29 (18%), by 1.12 eV at most, and only a higher one for 25. It found one for 1 of the 2 that had none.", "In 14 random cases with no spin in the narrower cells, VASP's r²SCAN+rVV10 gave the saddles' heights over their two ends within 0.008 eV of this program's on average (1.0% of their mean size), and 0.04 eV at worst."], "search": "The learned potential PET-MAD relaxed 73 starts, and then 48 changes to the lowest. Some were set aside, as it broke up (6 starts); a spectator broke up (1 start). Another learned potential relaxed the lowest again. DFT relaxed 4 of the proposed structures.", "reaction": "NO(g) → NO*", "its_energy_eV": {"covered": {"rev-vdW-DF2": -3.76, "r²SCAN+rVV10": -3.9, "optB88-vdW": -3.74, "RPBE": -2.74, "range": "1.16 eV, 33% of their mean size (0.16 eV without RPBE)", "signs": "agree"}, "clean": {"rev-vdW-DF2": -3.82, "r²SCAN+rVV10": -3.96, "optB88-vdW": -3.8, "RPBE": -2.97}}, "rise_from_the_clean_face_eV": {"rev-vdW-DF2": 0.07, "r²SCAN+rVV10": 0.06, "optB88-vdW": 0.06, "RPBE": 0.23, "range": "0.17 eV, 162% of their mean size (0.01 eV without RPBE)", "signs": "agree"}, "in_rev-vdW-DF2": {"bonded": "N to 3 Mo; O to 1 Mo", "bonded_on_the_clean_face": "N to 3 Mo; O to 2 Mo", "bonds_to_the_slab_Å": {"N1–Mo(s)": [2.02, 2.02, 2.13], "O2–Mo(s)": [2.08]}, "own_bonds_Å": {"N1–O2": 1.39}, "bader_charge_e": -1.33, "bader_charges_e": {"N1": -0.68, "O2": -0.65}, "work_function_eV": {"the_layer_alone": 3.34, "with_it": 3.39}, "wavenumbers_cm-1": "281 284 367 476 604 906", "to_the_nearest_spectators_Å": ["O2–H(l) 2.09", "O2–H(l) 2.18", "O2–H(l) 2.64"], "structure_Å": "N1 0.00 0.00 1.20; O2 -0.27 -1.14 1.94; Mo(s) -0.26 -1.70 -0.06; Mo(s) -1.31 0.97 0.01; Mo(s) 1.58 0.69 0.14; H(l) 1.73 -0.99 2.54; H(l) -2.00 0.06 2.49; H(l) -1.46 -3.46 2.36"}, "notes": ["Some of the clean face's values are from a cell of another width."], "run_times": ["a search for a fragment's layers with the learned potential PET-MAD (244 atoms): 8,285 s on 16 vCPUs (AMD EPYC).", "anneals by molecular dynamics, and relaxations with a learned potential, and not DFT (164 atoms): 132 s on one shared H100.", "relaxations with a learned potential, and not DFT, 2 runs (164 to 166 atoms): 2 s each on one shared H100.", "rev-vdW-DF2 relaxation of a slab in our DFT code, 8 runs (164 to 166 atoms): 317 to 925 s each on 16 vCPUs (AMD EPYC, Intel Xeon).", "a run of our DFT code that needed more memory, 3 runs (164 to 166 atoms): 291 to 441 s each on 16 vCPUs (AMD EPYC, Intel Xeon).", "rev-vdW-DF2 single point on a slab in our DFT code, with a search for lower electronic states, 3 runs (164 to 166 atoms): 299 to 541 s each on 32 vCPUs (AMD EPYC, Intel Xeon).", "a search for a fragment's poses with the learned potential PET-MAD (102 atoms): 141 s on 16 vCPUs (AMD EPYC).", "a search for a fragment's poses among spectators with the learned potential PET-MAD (166 atoms): 927 s on 16 vCPUs (AMD EPYC).", "rev-vdW-DF2 single point on a slab in our DFT code, with a search for lower electronic states, 2 runs (164 atoms): 218 to 1,869 s each on 16 vCPUs (Intel Xeon).", "r²SCAN+rVV10 single point on a slab in our DFT code, with a search for lower electronic states, 2 runs (164 to 166 atoms): 446 to 633 s each on 16 vCPUs (Intel Xeon).", "optB88-vdW single point on a slab in our DFT code, with a search for lower electronic states, 2 runs (164 to 166 atoms): 129 to 138 s each on 16 vCPUs (AMD EPYC).", "RPBE single point on a slab in our DFT code, with a search for lower electronic states, 2 runs (164 to 166 atoms): 137 to 348 s each on 16 vCPUs (Intel Xeon).", "rev-vdW-DF2 force constants of an adsorbate by finite differences in our DFT code (166 atoms): 409 s on 16 vCPUs (AMD EPYC)."]}